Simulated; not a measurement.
{"title": "an adsorbed RhCl taking Cl from the terrace, and leaving as RhCl₂, on Rh(111) with 6 Cl on the cell's terrace", "sort": "a metal adatom's uptake of a ligand, and its desorption", "process": "chemical etching, by neutral molecules or atoms in a vacuum, with no ions, light or solvent", "equation": "*RhCl + *Cl → RhCl₂(g)", "notation": "A star marks an atom or group that is bound to the metal, and (g) one molecule in the gas. The adatom is written with every ligand that touches it, whether or not that also touches the terrace.", "surface": "Rh(111), with one Rh adatom as *RhCl, and 6 further Cl on the terrace in each cell (6.0 per nm²). A learned potential relaxed 204 arrangements, and DFT 3 of the lowest that have just those ligands on the adatom, a further Cl near it and a whole terrace. The lowest that kept those ligands and the terrace in DFT is used, and another form may be lower.", "series": [{"series": "A metal's adatom takes a ligand from the terrace and desorbs (the element that it takes: Cl; the atoms of that element that it already has: 1; its other ligands, which are O atoms: 0; the atoms of that element on the cell's terrace: 6)", "what_changes": "the metal and its face", "here": "Rh on Rh(111)"}, {"series": "A metal's adatom takes a ligand from the terrace and desorbs (the metal and its face: Rh on Rh(111); the element that it takes: Cl; its other ligands, which are O atoms: 0; the atoms of that element on the cell's terrace: 6)", "what_changes": "the atoms of that element that it already has", "here": 1}, {"series": "A metal's adatom takes a ligand from the terrace and desorbs (the metal and its face: Rh on Rh(111); the element that it takes: Cl; the atoms of that element that it already has: 1; its other ligands, which are O atoms: 0)", "what_changes": "the atoms of that element on the cell's terrace", "here": 6}], "method": {"slab": "The slab was cut from the bulk crystal, with 4 atomic layers. The lowest 2 are held at the bulk's places. For this record DFT relaxed all but the 32 held atoms of the slab's 72 (Rh₆₅Cl₇), in a periodic cell of 10.71 by 10.71 Å at 120° (0.99 nm²) that is 22.5 Å high.", "dft": "Plane-wave PAW DFT, with a cutoff of 510 eV (around which the plane waves fade out), a 3×3 mesh of k-points centred on Γ, Gaussian smearing of 0.2 eV and a dipole correction. Each gas is one molecule in a box, at the same cutoff. Structures were converged on r²SCAN+rVV10's own forces, to 0.03 eV/Å unless a doubt says otherwise, by our optimiser, in which a learned potential only chooses the next point. Each energy is then a single point with a search for lower electronic states, magnetic ones included. That search keeps the metal's magnetic order.", "search": "Paths were searched with the potential PET-MAD (PET-MAD-S 1.6, learned from r²SCAN without spin), with D3(BJ) added. From 8 choices of reacting atoms it relaxed 399 poses with the bonds half made, tried to climb from 68 of them to saddles, and drove the bonds from 40 other starts, and found 43 paths, repeats included. The choices were of these sorts: with Cl pulled along the terrace; with Cl pulled off the terrace. 3 of the lowest paths were then tried in DFT. The record gives the lowest, preferring those without side reactions. Each saddle has a negative curvature in DFT, and was followed down on both sides. A lower path, or another reaction altogether, may exist. Beside those counts, a second search from 75 new starts, with another learned potential, offered DFT no further path.", "zero_point_terms": "They are harmonic, from the vibrations of 7 atoms at and around the reacting bonds, with all the others held.", "warnings": "The optimiser's points go through the program's interface for dynamics, which can warn of a trajectory's energy whenever the search jumps to an unrelated structure. A real change of electronic state at a given structure shows against its single point, and is then listed as a doubt."}, "known_errors": ["This sort of step hasn't been checked against measurements. In a related check of 14 measured bonds of H, O, Cl and I atoms to metals, r²SCAN+rVV10 overbound by a mean 12% (28% in the four with a halogen), where RPBE erred by 5%.", "In 25 such steps whose site and path were searched again, from other seeds and harder, the barrier moved by a mean 0.09 eV (16%). It fell by 0.1 to 0.2 eV in four, and rose by 0.1 to 0.5 eV in six. ", "Energies are electronic ones, extrapolated to no smearing, with no zero-point, thermal or entropy terms and no spin–orbit coupling. They hold for this slab and coverage, and the slab's size wasn't varied for this case.", "The adatom stands for one that a step edge, an ion or earlier etching has supplied, and the cost of making it isn't included. Real metals often etch through a thicker reacted layer, or as dimers and trimers, which weren't calculated."], "doubts": ["The leaving molecule has an open shell, for which semilocal DFT without spin–orbit coupling is less sure. That bears only on the energies to the gas.", "Some of these results are doubtful; see the notes after them."], "reacting_bonds": {"mechanism_searched": "The adatom binds one more Cl, which may also stay bound to the terrace. The path ends at the adsorbed RhCl₂, if that has a minimum, and the desorption is then given only as an energy.", "bonds_to_form": ["Rh65–Cl68"], "bonds_free_to_break_or_stay": ["Rh60–Cl68"]}, "outcome": "One saddle was found on the path. The step's largest rise is from the path's start to the products apart. Another ligand's bond also changes on the way, so the path isn't that of this uptake alone. At the path's end the new ligand is on 1 terrace atom.", "values": [{"quantity": "barrier, with further reactions", "definition": "The energy of the saddle less that of the path's start. It isn't that of the equation as written, since other bonds have changed too (in the path's start, Rh65–Cl67 formed).", "eV": {"r²SCAN+rVV10": 0.86, "rev-vdW-DF2": 0.83, "RPBE": 0.58}, "agreement": "The slab's 2 methods with dispersion span 0.03 eV, or 3% of r²SCAN+rVV10's value.", "zero_point_term_to_add_eV": {"r²SCAN+rVV10": -0.02}}, {"quantity": "reverse barrier, on a path with further reactions", "definition": "The energy of the saddle less that of the path's end.", "eV": {"r²SCAN+rVV10": 0.06, "rev-vdW-DF2": 0.09, "RPBE": 0.05}, "agreement": "The slab's 2 methods with dispersion span 0.03 eV.", "zero_point_term_to_add_eV": {"r²SCAN+rVV10": -0.01}}, {"quantity": "largest rise, with further reactions", "definition": "Each method's own largest rise from one state to a later one, between the reactants and the products, among the states that it calculated. In r²SCAN+rVV10 it's from the path's start to the products apart. It isn't that of the equation as written, since other bonds have changed too (in the path's start, Rh65–Cl67 formed).", "eV": {"r²SCAN+rVV10": 4.01, "rev-vdW-DF2": 3.9, "RPBE": 2.09}, "agreement": "The slab's 2 methods with dispersion span 0.11 eV, or 3% of r²SCAN+rVV10's value.", "zero_point_term_to_add_eV": {"r²SCAN+rVV10": -0.03}}, {"quantity": "reaction energy", "definition": "The energy of the products apart less that of the surface before the step. It's negative where the step releases energy. The surface after is the lowest of 3 relaxed forms.", "eV": {"r²SCAN+rVV10": 3.08, "rev-vdW-DF2": 3.08, "RPBE": 1.54}, "agreement": "The slab's 2 methods with dispersion agree on the sign, and span 0.00 eV, or 0% of r²SCAN+rVV10's value. RPBE, without dispersion, has the same sign as r²SCAN+rVV10.", "zero_point_term_to_add_eV": {"r²SCAN+rVV10": -0.02}}, {"quantity": "reaction energy before anything leaves", "definition": "The energy of the path's end less that of the surface before the step. The path's end may not be the adsorbed product's lowest form.", "eV": {"r²SCAN+rVV10": -0.13, "rev-vdW-DF2": -0.09, "RPBE": -0.02}, "zero_point_term_to_add_eV": {"r²SCAN+rVV10": 0.0}}, {"quantity": "desorption energy of what leaves", "definition": "The energy of the products apart less that of the path's end. It includes the surface's relaxation afterwards, and no barrier to it was searched for. The path's end may not be the adsorbed product's lowest form.", "eV": {"r²SCAN+rVV10": 3.21, "rev-vdW-DF2": 3.16, "RPBE": 1.56}, "agreement": "The slab's 2 methods with dispersion agree on the sign, and span 0.05 eV, or 2% of r²SCAN+rVV10's value. RPBE, without dispersion, has the same sign as r²SCAN+rVV10.", "zero_point_term_to_add_eV": {"r²SCAN+rVV10": -0.02}}, {"quantity": "reaction energy to the lowest adsorbed product found", "definition": "The energy of the lowest adsorbed product of a separate search, to which no path was calculated, less that of the surface before the step. In it the adatom is on 3 terrace atoms, and has Cl at 2.29 Å (on 1 terrace atom) and Cl at 2.30 Å (on 1 terrace atom).", "eV": {"r²SCAN+rVV10": -0.97, "rev-vdW-DF2": -0.87, "RPBE": -0.62}, "agreement": "The slab's 2 methods with dispersion agree on the sign, and span 0.10 eV, or 10% of r²SCAN+rVV10's value. RPBE, without dispersion, has the same sign as r²SCAN+rVV10."}, {"quantity": "desorption energy from the lowest adsorbed product found", "definition": "The energy of the products apart less that of this adsorbed product. No barrier to it was searched for.", "eV": {"r²SCAN+rVV10": 4.05, "rev-vdW-DF2": 3.95, "RPBE": 2.16}, "agreement": "The slab's 2 methods with dispersion agree on the sign, and span 0.10 eV, or 2% of r²SCAN+rVV10's value. RPBE, without dispersion, has the same sign as r²SCAN+rVV10."}], "notes": ["In the surface after the step the other adsorbed Cl atoms are in the lowest arrangement that was relaxed for this record, so the energies to the gas include their rearranging.", "In rev-vdW-DF2 the atoms' moments differ much from r²SCAN+rVV10's in the surface before the step, the path's start, the saddle, the path's end and the surface after the step.", "In RPBE the atoms' moments differ much from r²SCAN+rVV10's in the surface before the step, the path's start, the saddle, the path's end and the surface after the step."], "states": {"about": "All of these are r²SCAN+rVV10's, unless a key names another method. An atom's number is its place in the cell, and a bonded neighbour is any atom within about 1.3 times the sum of the covalent radii, which at a saddle can be a mere contact. Energies count from the surface before the step, with any arriving gas far away. An imaginary wavenumber is from DFT's curvature along a direction that the optimiser's model gave, so its size is a lower limit. Atoms' moments are Hirshfeld's. Where a molecule has no bound empty level, its LUMO is a state of its box. A d band's centre is taken from 10 eV below the Fermi level to 5 eV above. The dipole is the whole cell's, and is positive where its positive end is on top.", "in_order": [{"state": "the surface before the step", "is": "a minimum", "energy_eV": 0.0, "lengths_Å": {"Rh65–Cl68": 3.76, "Rh60–Cl68": 2.28}, "bonded_neighbours_Å": {"Rh60": "Cl68 2.28, 9 Rh at 2.62 to 2.70", "Rh65": "Cl66 2.21, Rh52 2.42, Rh56 2.43, Rh53 2.63", "Cl68": "Rh60 2.28"}, "bader_charges_e": {"Rh60": 0.17, "Rh65": 0.39, "Cl68": -0.43}, "moments_muB": {"cell": 2.57, "Rh60": -0.08, "Rh65": -0.9, "Cl68": 0.0}, "work_function_eV": 6.02, "d_band_centres_from_the_fermi_level_eV": {"Rh60": -2.28, "Rh65": -1.8}, "cell's_moment_by_method_muB": {"r²SCAN+rVV10": 2.6, "rev-vdW-DF2": 0.0, "RPBE": 0.0}, "dipole_e_Å": -0.45}, {"state": "the path's start", "is": "a minimum", "energy_eV": -0.93, "lengths_Å": {"Rh65–Cl68": 4.45, "Rh60–Cl68": 2.38}, "bonded_neighbours_Å": {"Rh60": "Cl68 2.38, 9 Rh at 2.64 to 2.69", "Rh65": "Cl67 2.29, Cl66 2.30, Rh53 2.49, Rh49 2.53, Rh52 2.81", "Cl68": "Rh60 2.38, Rh56 2.39"}, "bader_charges_e": {"Rh60": 0.15, "Rh65": 0.39, "Cl68": -0.41}, "moments_muB": {"cell": 3.71, "Rh60": -0.1, "Rh65": -0.3, "Cl68": -0.01}, "work_function_eV": 5.43, "dipole_e_Å": -0.12, "other_bonds_since_the_reactants": "Rh49–Rh65, Rh52–Cl66, Rh56–Cl68 and Rh65–Cl67 formed, and Rh49–Cl70, Rh53–Cl67 and Rh56–Rh65 parted"}, {"state": "the saddle", "is": "a saddle", "energy_eV": -0.07, "lengths_Å": {"Rh65–Cl68": 2.95, "Rh60–Cl68": 2.43}, "angles_deg": {"Rh60–Cl68–Rh65": 122}, "imaginary_wavenumber_per_cm": 37, "bonded_neighbours_Å": {"Rh60": "Cl68 2.43, 9 Rh at 2.64 to 2.69", "Rh65": "Cl66 2.22, Rh52 2.39, Rh56 2.58, Rh53 2.68", "Cl68": "Rh56 2.40, Rh60 2.43"}, "bader_charges_e": {"Rh60": 0.11, "Rh65": 0.46, "Cl68": -0.41}, "moments_muB": {"cell": 1.84, "Rh60": -0.09, "Rh65": -1.31, "Cl68": -0.04}, "work_function_eV": 5.9, "dipole_e_Å": -0.38, "other_bonds_since_the_reactants": "Rh56–Cl68 formed"}, {"state": "the path's end", "is": "a minimum", "energy_eV": -0.13, "lengths_Å": {"Rh65–Cl68": 2.42, "Rh60–Cl68": 2.87}, "bonded_neighbours_Å": {"Rh60": "9 Rh at 2.63 to 2.69", "Rh65": "Cl66 2.22, Cl68 2.42, Rh52 2.44, Rh56 2.61, Rh53 2.80", "Cl68": "Rh56 2.36, Rh65 2.42"}, "bader_charges_e": {"Rh60": 0.06, "Rh65": 0.49, "Cl68": -0.42}, "moments_muB": {"cell": 2.22, "Rh60": -0.12, "Rh65": -1.13, "Cl68": -0.05}, "work_function_eV": 5.83, "dipole_e_Å": -0.34, "other_bonds_since_the_reactants": "Rh56–Cl68 formed"}, {"state": "the surface after the step", "is": "a minimum", "bonded_neighbours_Å": {"Rh60": "Cl70 2.43, 9 Rh at 2.63 to 2.70"}, "bader_charges_e": {"Rh60": 0.1}, "moments_muB": {"cell": 3.89, "Rh60": -0.21}, "work_function_eV": 5.29, "cell's_moment_by_method_muB": {"r²SCAN+rVV10": 3.9, "rev-vdW-DF2": 0.0, "RPBE": 0.0}, "dipole_e_Å": -0.05}, {"state": "the leaving gas", "is": "a molecule of RhCl₂", "lengths_Å": {"Rh65–Cl68": 2.2}, "bonded_neighbours_Å": {"Rh65": "Cl68 2.20, Cl66 2.20", "Cl68": "Rh65 2.20"}, "bader_charges_e": {"Rh65": 0.88, "Cl68": -0.44}, "moments_muB": {"molecule": 3.0, "Rh65": 2.31, "Cl66": 0.35, "Cl68": 0.35}, "homo_lumo_gap_eV": {"r²SCAN+rVV10": 1.02}}]}, "structures": {"about": "Positions in Å of the reacting groups and the atoms that hold them, with the vacuum along +z. The minima and saddles are r²SCAN+rVV10's. The slab is periodic in its plane, so two bonded atoms may be printed a cell apart.", "the path's start": "Rh49 0.03 6.21 12.49; Rh52 1.36 3.84 12.60; Rh53 2.69 6.18 12.48; Rh56 4.03 3.88 12.52; Rh60 6.68 3.87 12.51; Rh65 1.40 5.83 14.58; Cl66 1.53 3.57 14.95; Cl67 1.44 8.10 14.87; Cl68 5.37 3.81 14.50", "the saddle": "Rh49 -0.01 6.19 12.49; Rh52 1.31 3.83 12.49; Rh53 2.65 6.19 12.59; Rh56 4.05 3.88 12.55; Rh60 6.69 3.87 12.52; Rh65 2.45 4.34 14.53; Cl66 1.49 3.62 16.40; Cl67 1.99 7.41 14.55; Cl68 5.36 3.88 14.56", "the path's end": "Rh49 -0.01 6.18 12.50; Rh52 1.33 3.84 12.48; Rh53 2.64 6.15 12.64; Rh56 4.05 3.87 12.53; Rh60 6.68 3.86 12.50; Rh65 2.49 4.16 14.60; Cl66 0.97 4.00 16.21; Cl67 1.99 7.47 14.54; Cl68 4.90 4.01 14.73"}, "notes_on_the_results": {"doubts": ["Another form of this site took a further ligand with no barrier as DFT relaxed it, and ended 0.18 eV below the one that is used.", "In r²SCAN+rVV10 this slab is slightly lower with weak magnetic moments, which are probably an artefact of the functional.", "By the path's start, Rh65–Cl67 formed too. The equation doesn't show that, and the energies include it.", "The program warned of the electronic state or energy of the path's end (unconfirmed state)."]}, "run_times": ["search for an adatom's site with the learned potential PET-MAD and D3(BJ), 2 runs (72 atoms): 438 to 466 s each on 16 vCPUs (AMD EPYC, Intel Xeon).", "r²SCAN+rVV10 relaxation, with the learned potential PET-MAD choosing the steps, 13 runs (69 to 72 atoms): 134 to 2,081 s each on 16 vCPUs (AMD EPYC, Intel Xeon).", "r²SCAN+rVV10 single point, with a search for lower electronic states, 16 runs (69 to 72 atoms): 457 to 4,246 s each on 16 vCPUs (AMD EPYC, Intel Xeon).", "r²SCAN+rVV10 relaxations of a molecule in the DFT code, from several shapes and spins (3 atoms): 1,023 s on 8 vCPUs (AMD EPYC).", "starts for a second search with the learned potential PET-MAD and D3(BJ), 2 runs (72 atoms): 292 to 299 s each on 8 vCPUs (AMD EPYC).", "searches for saddles and their ends with a learned potential, and not DFT, 2 runs (72 atoms): 19 to 43 s each on one shared H100.", "single points on a second search's paths with the learned potential PET-MAD and D3(BJ), 2 runs (72 atoms): 95 to 103 s each on 4 vCPUs (AMD EPYC).", "search for the step's paths with the learned potential PET-MAD and D3(BJ), 2 runs (72 atoms): 961 to 1,573 s each on 16 vCPUs (AMD EPYC).", "r²SCAN+rVV10 search for saddles and their ends in the DFT code, with the learned potential PET-MAD choosing the steps (72 atoms): 5,948 s on 16 vCPUs (AMD EPYC).", "relaxations with the learned potential PET-MAD and D3(BJ) (69 atoms): 614 s on 8 vCPUs (AMD EPYC).", "r²SCAN+rVV10 relaxation of a molecule in the DFT code, with the learned potential PET-MAD choosing the steps, 2 runs (3 atoms): 151 to 227 s each on 8 vCPUs (AMD EPYC, AMD EPYC 9755).", "r²SCAN+rVV10 single point of a molecule in the DFT code, with a search for lower electronic states, 2 runs (3 atoms): 91 to 96 s each on 8 vCPUs (AMD EPYC, AMD EPYC 9755).", "rev-vdW-DF2 single point of a molecule in the DFT code, with a search for lower electronic states (3 atoms): 33 s on 8 vCPUs (AMD EPYC 9755).", "RPBE single point of a molecule in the DFT code, with a search for lower electronic states (3 atoms): 25 s on 8 vCPUs (AMD EPYC 9755).", "rev-vdW-DF2 single point, with a search for lower electronic states, 2 runs (72 atoms): 212 to 227 s each on 16 vCPUs (AMD EPYC).", "RPBE single point, with a search for lower electronic states, 2 runs (72 atoms): 197 to 589 s each on 16 vCPUs (AMD EPYC, Intel Xeon).", "rev-vdW-DF2 single points on 4 structures in the DFT code, with a search for lower electronic states (72 atoms): 851 s on 16 vCPUs (AMD EPYC 9R45).", "RPBE single points on 4 structures in the DFT code, with a search for lower electronic states (72 atoms): 1,112 s on 16 vCPUs (AMD EPYC).", "r²SCAN+rVV10 force constants by finite differences in the DFT code, 5 runs (69 to 72 atoms): 1,224 to 3,868 s each on 16 vCPUs (AMD EPYC, Intel Xeon).", "r²SCAN+rVV10 force constants by finite differences in the DFT code (3 atoms): 429 s on 8 vCPUs (AMD EPYC 9755)."]}